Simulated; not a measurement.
{"formula": "C8F8", "space_group": "I4_1/a", "property": "Bader charges", "method": {"name": "r²SCAN+rVV10, with Bader's analysis of the density", "program": "our DFT code", "known_error": "In our tests on over 100 crystals, our DFT code's and VASP's mean charges of an element differed by 0.01 e in the median, and by about 0.3 e at most, in perchlorates, where our DFT code's match a calculation with all the electrons."}, "notes": ["Sites are numbered by element in the order of the structure's list, and are given only where an element's atoms differ by 0.05 e or more.", "A Bader charge is not an oxidation state: in a salt it's usually smaller, and in an alloy it also counts how the atoms share the space.", "Our own script averages the atoms' charges, and gives any maximum of the density on a bond between two like atoms of a non-metal or metalloid to those atoms.", "The remaining notes are on the crystal's structure and ground state.", "In a crystal of molecules, the gap in r²SCAN+rVV10 was typically 35 to 45% narrower than by G₀W₀ in our tests."], "structure": {"origin_choice": 2, "cell": {"a": 8.367, "c": 21.547}, "sites": [["C", "16f", 0.0244, 0.159, 0.2197], ["C", "16f", 0.0249, 0.1702, 0.3982], ["C", "16f", 0.0255, 0.1706, 0.2892], ["C", "16f", 0.0523, 0.0872, 0.3433], ["F", "16f", 0.0458, 0.0989, 0.4525], ["F", "16f", 0.0882, 0.4383, 0.195], ["F", "16f", 0.1015, 0.4367, 0.6549], ["F", "16f", 0.1237, 0.4133, 0.0595]], "relaxed_in": "r²SCAN+rVV10", "starting_structure": "a measured one from the Crystallography Open Database"}, "values": {"mean_charges_e": {"C": 0.67, "F": -0.67}, "charges_of_unlike_sites_e": {"C1": 1.29, "C2": 0.67, "C3": 0.03, "C4": 0.67}, "mean_basin_volumes_Å3": {"C": 7.5, "F": 15.1}}, "ground_state": {"method": "r²SCAN+rVV10", "program": "our DFT code", "energy_above_hull_meV_per_atom": 330, "magnetic_order": "none"}, "notes_on_the_results": {"notes": ["The basins leave out 4% of the cell, where the density is under 0.001 electrons per bohr³.", "The remaining notes are on the crystal's structure and ground state.", "Its volume ends 7% smaller than in the measured structure from which it began. The calculation leaves out thermal and zero-point expansion."]}, "run_times": {"this_property": ["Our DFT code, r²SCAN+rVV10 single point with Bader charges (64 atoms, 75 k-points): 37 s on 16 vCPUs (Intel Xeon)."]}}